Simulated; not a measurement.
{"formula": "Sr3OTe2", "space_group": "C2/c", "property": "electric field gradients and quadrupole couplings", "method": {"name": "r²SCAN+rVV10", "program": "dft", "known_error": "In our tests on 74 crystals, 83 quadrupole couplings of various elements lay typically 10% from the measured ones, and within 25% four times in five, though small ones can be far off."}, "notes": ["The gradients are for atoms at rest. Vzz is the tensor's principal value of largest size. A coupling is the size of eQVzz/h, for the isotope's tabulated quadrupole moment Q (Stone, IAEA, INDC(NDS)-0833, 2021). A site's number counts its element's sites in the structure's order.", "Spin–orbit coupling is left out, which can move the gradients at and beside Te. In our tests it moved some heavy elements' by next to nothing, and Bi's in Bi₂Se₃ by over half.", "The remaining notes are on the crystal's structure and ground state.", "The gap in r²SCAN+rVV10 is typically 20 to 30% too narrow, by our tests.", "With spin–orbit coupling a gap in r²SCAN+rVV10 is usually too narrow, so it needn't be nearer the real one than the gap without."], "caution": "The crystal's structure or ground state is in some doubt; see the notes after the results.", "values": {"sites": {"Sr1": {"Vzz_1e21_V_per_m2": -20.7, "asymmetry": 0.24, "isotope": "87Sr", "quadrupole_coupling_size_MHz": 152, "highest_NQR_line_MHz": 25.3}, "Sr2": {"Vzz_1e21_V_per_m2": -9.92, "asymmetry": 0.63, "isotope": "87Sr", "quadrupole_coupling_size_MHz": 73.2, "highest_NQR_line_MHz": 11.8}, "Sr3": {"Vzz_1e21_V_per_m2": -10.0, "asymmetry": 0.22, "isotope": "87Sr", "quadrupole_coupling_size_MHz": 73.9, "highest_NQR_line_MHz": 12.3}, "Sr4": {"Vzz_1e21_V_per_m2": -9.51, "asymmetry": 0.54, "isotope": "87Sr", "quadrupole_coupling_size_MHz": 70.1, "highest_NQR_line_MHz": 11.4}, "O": {"Vzz_1e21_V_per_m2": -0.65, "asymmetry": 0.61, "Vzz_axis": "at 34° to its shortest bond (to Sr)", "isotope": "17O", "quadrupole_coupling_size_MHz": 0.403, "highest_NQR_line_MHz": 0.114}, "Te1": {"Vzz_1e21_V_per_m2": 4.51, "asymmetry": 0.26}, "Te2": {"Vzz_1e21_V_per_m2": -7.1, "asymmetry": 0.14}}}, "structure": {"cell": {"a": 6.952, "b": 13.97, "c": 15.611, "beta": 93.66}, "sites": [["Sr", "4e", 0, 0, 0.25], ["Sr", "4e", 0, 0.4097, 0.25], ["Sr", "8f", 0.1991, 0.3351, 0.8656], ["Sr", "8f", 0.2405, 0.0954, 0.5403], ["O", "8f", 0.228, 0.4998, 0.836], ["Te", "8f", 0.2202, 0.2024, 0.3452], ["Te", "8f", 0.243, 0.1044, 0.9266]], "relaxed_in": "r²SCAN+rVV10", "starting_structure": "a calculated one from the Alexandria database"}, "ground_state": {"method": "r²SCAN+rVV10", "program": "dft", "energy_above_hull_meV_per_atom": 53, "magnetic_order": "none"}, "notes_on_the_results": {"notes": ["By Löwdin's projections, O's p orbital along the axis of Vzz holds 1.68 electrons, and the two across it 1.67 each on average. These counts move charge from anions to cations, so they compare only between sites with like neighbours, and to about 0.03 electron. In our tests an imbalance of under 0.2 electron followed the gradient poorly.", "The remaining notes are on the crystal's structure and ground state.", "The ground state's band edges weren't searched for again with spin–orbit coupling, so its gap with that may be too wide."]}, "run_times": {"this_property": ["r²SCAN+rVV10 single point with electric field gradients (24 atoms, 75 k-points): 32 s on 16 vCPUs (AMD EPYC).", "r²SCAN+rVV10 single point (24 atoms, 75 k-points): 37 s on 16 vCPUs (AMD EPYC).", "Together these used 18 vCPU-minutes."]}}